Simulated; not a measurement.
{"property": "migration barrier, by several methods", "host": "ZnSe", "host_structure": "zinc-blende", "defect": "interstitial Li", "charge": 1, "unpaired_electrons": 0, "definition": "The highest point of the lowest path that was found on which the guest can travel without end in at least one direction, counted from the defect's lowest form (a form is a relaxed local minimum), at a fixed charge and spin. As for diffusion in equilibrium, the path needn't pass through that form, though a guest that starts there has to get out of it first. The guest may take a host atom's site while that atom stays beside it (within 3.3 Å for the lowest form, unless the path has a lower one, and about 4.7 Å on the way, or 0.3 Å more in the larger cell). It leaves out the energy to form the defect, and any trapping at others. That path is r²SCAN's, for travel in all three dimensions. Only this charge was tried. It needn't be the stable one at a given Fermi level.", "in_every_method": "The structures are r²SCAN's, in fixed supercells on the host's r²SCAN lattice, and the other methods' values are at those. A method shares the doubts of those that it builds on. There is no zero-point, thermal or spin–orbit term, and the two functionals have no added dispersion term. The values are for supercells with no spin polarisation, and a state with opposite moments on two parts of the defect can be lower. A charged cell has a uniform background, and no correction, which would nearly cancel in a barrier.", "check_against_measurements": "Only the two functionals were set against measurements of anything like this defect. The search can miss a lower form or path, which no later method would mend, and a measured barrier can include trapping or be along a harder direction.", "methods": [{"method": "r²SCAN", "program": "dft", "how": "Plane-wave PAW DFT, on the host's r²SCAN lattice, with the supercell fixed and all atoms free. Forms were relaxed from many starts and joined by climbing-image elastic bands, in r²SCAN at 420 eV, in 64 sites with 2×2×2 k-points. The search then went on from its low forms and hops in 128 sites with one mean-value k-point. In all it took 43 relaxations and 10 bands in r²SCAN. r²SCAN's barrier is from single points on the deciding structures, at 520 eV with 2×2×2 k-points. Those runs were made earlier, and aren't among the times below.", "known_error": "It missed 10 loosely measured barriers of interstitials, most in nitrides, by 0.43 eV on average (at worst 1.15 too low).", "barrier_eV": 0.48}, {"method": "HSE06", "program": "dft", "how": "r²SCAN's value, plus the change from r²SCAN to HSE06 in self-consistent single points, in 64 sites at 520 eV with 2×2×2 k-points.", "known_error": "With its own structures it did about as well as r²SCAN on those.", "barrier_eV": 0.48}, {"method": "RPA+ on r²SCAN's orbitals", "program": "dft", "how": "r²SCAN's value, plus the change from r²SCAN to exact exchange with random-phase correlation and a local short-range correction, evaluated once on r²SCAN's orbitals. That is for the whole cell of 64 sites at 500 eV, without the cores' correlation, at the one k-point (½, ½, 0).", "known_error": "It wasn't checked on this sort of defect, and was no nearer than r²SCAN to other guests' measured barriers. Another k-point moved its change by up to 0.24 eV in a test with a small gap, and by 0.03 or less in four others.", "barrier_eV": 0.5, "each_run_with_its_scf": ["31.7 minutes on 32 vCPUs, with 25 GiB", "30.2 minutes on 32 vCPUs, with 25 GiB"]}, {"method": "RPA+ on HSE06's orbitals", "program": "dft", "how": "HSE06's value, plus the change from HSE06 to exact exchange with random-phase correlation and a local short-range correction, evaluated once on HSE06's orbitals. That is for the whole cell of 64 sites at 500 eV, without the cores' correlation, at the one k-point (½, ½, 0).", "known_error": "It wasn't checked on this sort of defect, and was no nearer than r²SCAN to other guests' measured barriers. Other k-points moved its change by up to 0.05 eV in five hops in Si and Ge.", "barrier_eV": 0.51, "each_run_with_its_scf": ["37.7 minutes on 32 vCPUs, with 32 GiB", "43.4 minutes on 32 vCPUs, with 32 GiB"]}, {"method": "CCSD(T) embedded in RPA+", "program": "dft", "how": "The value in RPA+ on HSE06's orbitals, plus the change when coupled cluster with singles, doubles and perturbative triples replaces it for a region around the defect, in the same cell and at the same k-point. It keeps about 8 to 11 virtual natural orbitals for each occupied one, with an MP2 correction for more. The rest of the crystal stays in RPA+.", "known_error": "It wasn't checked on this sort of defect, and was no nearer than r²SCAN to other guests' measured barriers. A larger region or more virtual orbitals moved it by up to 0.03 eV in five simple closed-shell hops.", "why_null": "It wasn't run, since a region of whole shells, with all the nearest neighbours of the atoms that change, would have over about 48 occupied orbitals, the limit that was set for these machines' memory.", "barrier_eV": null}], "structures": {"about": "r²SCAN's places in the smaller cell, in Å, of the atoms near the change, at the minimum and then at the saddle, where like atoms are paired by nearness. The saddle needn't lie beside the minimum, so the arrows needn't show a single hop, and an atom's periodic image may be nearer to the guest than the place that is shown.", "unit_cell_ang": [[5.666, 0.0, 0.0], [0.0, 5.666, 0.0], [0.0, 0.0, 5.666]], "supercell_ang": [[0.0, -11.332, 0.0], [-11.332, 0.0, 0.0], [0.0, 0.0, -11.332]], "atoms": ["Li 0.00 0.00 0.00 → 0.72 -0.72 -0.72", "Se 1.43 1.43 -1.43 → 1.44 1.44 -1.44", "Se 1.43 -1.43 1.43 → 1.44 -1.44 1.44", "Se -1.43 -1.43 -1.43 → -1.44 -1.44 -1.44", "Se -1.43 1.43 1.43 → -1.40 1.40 1.40", "Zn 2.91 0.00 0.00 → 3.01 0.08 0.08", "Zn 0.00 -2.92 0.00 → -0.08 -3.01 0.08", "Zn 0.00 0.00 -2.92 → -0.08 0.07 -3.01", "Zn 0.00 2.91 0.00 → 0.00 2.85 0.00", "Zn -2.92 0.00 0.00 → -2.85 0.00 0.00", "Zn 0.00 0.00 2.92 → 0.00 0.00 2.85"]}, "run_times": ["r²SCAN single point, in the DFT code, 2 runs (65 atoms): 31 to 33 s each on 16 vCPUs (AMD EPYC).", "HSE06 single point, in the DFT code, 2 runs (65 atoms): 183 to 193 s each on 16 vCPUs (AMD EPYC).", "RPA+ single point on r²SCAN's orbitals, in the DFT code, 2 runs (65 atoms): 1,815 to 1,901 s each on 32 vCPUs (AMD EPYC).", "RPA+ single point on HSE06's orbitals, in the DFT code, 2 runs (65 atoms): 2,261 to 2,608 s each on 32 vCPUs (AMD EPYC)."]}